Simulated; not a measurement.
{"formula": "MgMnIr2", "space_group": "P4/mmm", "property": "magnetic moments under pressure", "method": {"name": "r²SCAN, from cells of slightly less and more volume with the shape and atoms relaxed, at 0 K", "program": "dft", "known_error": "In our tests of r²SCAN on three strongly magnetic metals, the net moment's fall with pressure was within 12% of the measured one in two of them, but three times too small in YFe₂, and in 29 crystals whose d ln m/d ln V was 1 or more, another meta-GGA found no magnetic order in half, and typically differed by a factor of two in the rest."}, "notes": ["The values leave out spin–orbit coupling.", "The remaining notes are on the crystal's structure and ground state.", "r²SCAN can give a metal moments that are too large, or that the real one lacks, and can choose the wrong order."], "structure": {"cell": {"a": 4.303, "c": 3.044}, "sites": [["Mg", "1a", 0, 0, 0], ["Mn", "1c", 0.5, 0.5, 0], ["Ir", "2e", 0, 0.5, 0.5]], "relaxed_in": "r²SCAN", "starting_structure": "a calculated one from the Open Quantum Materials Database"}, "values": {"log_moment_slope_with_log_volume": 0.76, "hydrostatic_bulk_modulus_GPa": 191}, "ground_state": {"method": "r²SCAN", "program": "dft", "energy_above_hull_meV_per_atom": 42, "magnetic_order": "antiferromagnetic"}, "notes_on_the_results": {"notes": ["With 2% less and more volume (steps of 0.02 in ln V), and the shape and atoms relaxed, in the same magnetic order, the pressure changes by +4.01 and −3.63 GPa, which is a bulk modulus of 191 GPa. Each 1% of volume changes a by 0.33% and c by 0.34%.", "The integral of the spin density's size, which is 1.04 μB per atom, changes by −1.53% when squeezed and by +1.52% when stretched, so d ln m/d ln V is 0.76."]}, "run_times": {"this_property": ["r²SCAN relaxation in a fixed cell, 8 runs (16 atoms, 384 k-points, spin-polarised): from 31 s (2 steps) to 92 s (3 steps) on 16 vCPUs (Intel Xeon), summing to 8.1 min."]}}